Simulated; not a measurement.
{"title": "Infrared bands before and after a step. Later ligand exchange, on hydroxylated α-Al₂O₃(0001), with 15.3 bridging OH per nm²: first SiMe₂(NMe₂)₂ binds at O–H and loses NMe₂ as HNMe₂; and in this step the grafted group loses NMe₂ as HNMe₂ to another O–H", "sort": "later ligand exchange", "process": "Steps of this sort occur in an inhibitor's adsorption for area-selective deposition. These molecules and this surface are one of many combinations that were calculated for comparison, and need not be a working process.", "equation": "O–H* + O–SiMe₂(NMe₂)* → (O)₂SiMe₂* + HNMe₂", "notation": "A star marks what is bound to the surface. The atoms before a grafted atom count the surface's hydrogens that its ligands have taken, and it may be bonded to more. Me is methyl and NMe₂ is dimethylamido.", "surface": "hydroxylated α-Al₂O₃(0001), with 15.3 bridging OH per nm², carrying the product of O–H* + SiMe₂(NMe₂)₂ → O–SiMe₂(NMe₂)* + HNMe₂. Its Si atom is bonded to one O of the face's own", "molecules": ["SiMe₂(NMe₂)₂, bis(dimethylamino)dimethylsilane", "HNMe₂, dimethylamine"], "series": [{"series": "on several surfaces: first SiMe₂(NMe₂)₂ binds at X–H and loses NMe₂ as HNMe₂; and in this step the grafted group loses NMe₂ as HNMe₂ to another X–H", "what_changes": "the surface", "here": "hydroxylated α-Al₂O₃(0001), with 15.3 bridging OH per nm²"}, {"series": "on hydroxylated α-Al₂O₃(0001), with 15.3 bridging OH per nm²: first a precursor of Si binds at O–H and loses NMe₂ as HNMe₂; and in this step the grafted group loses NMe₂ as HNMe₂ to another O–H", "what_changes": "the rest of the precursor", "here": "SiMe₂(NMe₂)₂"}, {"series": "on hydroxylated α-Al₂O₃(0001), with 15.3 bridging OH per nm²: SiMe₂(NMe₂)₂ loses one NMe₂ after another, the first as it arrives from the gas", "what_changes": "the number of ligands already lost", "here": 1}], "method": {"structures": "The slab was cut from the bulk crystal, with 4 Al–O₃–Al layers, of which the lowest is held. Each outer Al was replaced by three H. Its back is bare and relaxed. The cell has r²SCAN+rVV10's own lattice constants. A learned potential (or in a few steps a rule) proposed the step's product, and r²SCAN+rVV10 in our DFT code relaxed it and the surface before the step. Lower forms may exist. The periodic cell is 12.58 by 12.58 Å at 120°, with about 10 Å of vacuum along z. For this record each method relaxed all but the 35 held atoms again, in that same cell, by our quasi-Newton optimiser on VASP's forces, to 0.015 eV/Å unless a doubt says otherwise.", "dft": "Plane-wave PAW DFT in VASP 6.6.1, with a cutoff of 520 eV, the Γ point alone, Gaussian smearing of 0.01 eV, a dipole correction, and no spin unless a note says so. A value is r²SCAN+rVV10's unless it names another method.", "vibrations": "Each method's force constants are from central differences of its forces, at ±0.03 Å, or ±0.015 Å for an H on C, N, O, F or another H. Only the atoms whose positions are listed move: the added and the reacting groups, some other groups whose bond to H the step stretches, shortens or turns, and some of the atoms that hold them. The others are held in place, and atoms that a translation of the slab relates share their constants.", "bands": "A band gathers nearby modes with one assignment, and gives their summed intensity and their mean wavenumber, weighted by the intensities of r²SCAN+rVV10's modes. Another method's modes, and those with every moving H replaced by D, are matched by overlap, and left out where that is poor. Modes under 300 cm⁻¹ aren't given, nor the slab's own, nor most that are dark because like groups move out of phase. A band's coupling is the kinetic energy that the held neighbours would have as free masses, as a share of its own. It's stated from 4%, where the band is less sure, and the band is left out from 8%, or from 30% for a ligand's own motion. Some that are given still lie among the slab's own phonons, and would mix with them.", "assignments": "Our code makes the assignments, by each bond's share of the potential energy and the bends' kinetic energies. Shares are rough for bends, and for bonds in a ring or a bridge, so a name with a share under half is unsure too. “On” lists a group's bonded neighbours, and a dash says nothing of a bond's order. Symmetric and antisymmetric compare a bridge's bonds to like atoms, and otherwise the like bonds of the atom that is named first. A skeletal bend changes the directions of the named atom's bonds to heavy atoms. Its share is scaled down above 1100 cm⁻¹, where such motion is mostly recoil. A group is called hydrogen-bonded if its H points towards a C, N, O or F within 2.2 Å, and weakly so within 2.6 Å. Those limits are 2.3 and 2.9 Å for a heavier chalcogen or halogen, and 1.8 and 2.05 Å for a hydride. A force constant is the Cartesian one between the bond's two atoms, along the bond, and not a valence one.", "intensities": "An intensity is the usual double-harmonic one, per mole of cells, for only the named directions of the field. The normal one is from the slope of the whole cell's dipole, so it includes the slab's screening, and is that for a field in the vacuum. That slope is found from the forces in fields of ±0.1 V/Å in PBEsol, and otherwise from the displacements. The in-plane one sums both directions, from PBEsol's Born charges by perturbation theory, with no dipole correction. These are rough on so few k-points, and what their sum misses zero by is taken off the slab's own heavy atoms. ", "anharmonicity": "“With anharmonicity” is an estimate for stretches of H, which takes each bond as a Morse oscillator whose exponent is from DFT's forces at ±0.06 Å, with one exponent for all of a carbon's H. It's rough for hydrogen-bonded groups."}, "known_errors": ["Against 27 measured bands of groups on oxides and nitrides, mostly as powders or films, r²SCAN+rVV10's wavenumbers (with anharmonicity for stretches of H, and otherwise harmonic) are a median 1.5% off, or 27 cm⁻¹, with 11 too high. 25 are within 6%, and the worst is 9% off. Of 24 differences of 20 cm⁻¹ or more between like bands, 19 have the right sign, and their median error is 60%. 2 more measured bands couldn't be matched with a calculated one. 1 hadn't finished, and couldn't turn the verdict. That missed our marks, which were a median of 2.5%, nine in ten within 6%, four signs in five, and differences to 50%.", "Intensities weren't checked on surfaces. In 21 measured bands of 8 small gases, r²SCAN+rVV10's are a median 18% off, and lie between 0.7 and 1.6 times the measured ones, which are themselves unsure by 10 to 20%.", "The former's intensities of over 10 km/mol changed by a median of under 1% (at most 87%).", "The former's intensities of over 10 km/mol changed by a median 3% (at most 25%).", "Wavenumbers are unscaled, and are for this one structure at rest, with its periodic images moving in phase. Overtones, Fermi resonances, line widths, temperature, other conformers and sites, and coupling to groups that are held are all left out."], "before_the_step": {"moving_atoms": "Al₂SiC₄H₁₅NO₄", "modes_given": "46 of 81", "bands": [{"assignment": "O–H stretch of weakly hydrogen-bonded OH on two Al", "at": "O124", "modes": 1, "harmonic_per_cm": {"r²SCAN+rVV10": 3894, "rev-vdW-DF2": 3756, "PBEsol": 3751}, "with_anharmonicity_per_cm": 3704, "harmonic_with_D_per_cm": 2834, "bond_Å": {"r²SCAN+rVV10": 0.955, "rev-vdW-DF2": 0.966, "PBEsol": 0.967}, "force_constant_eV_per_Å2": 51.5, "hydrogen_bond": "2.26 Å from H to C"}, {"assignment": "O–H stretch of weakly hydrogen-bonded OH on two Al", "at": "O122", "modes": 1, "harmonic_per_cm": {"r²SCAN+rVV10": 3856, "rev-vdW-DF2": 3722, "PBEsol": 3724}, "with_anharmonicity_per_cm": 3666, "harmonic_with_D_per_cm": 2806, "bond_Å": {"r²SCAN+rVV10": 0.957, "rev-vdW-DF2": 0.968, "PBEsol": 0.969}, "force_constant_eV_per_Å2": 50.4, "hydrogen_bond": "2.36 Å from H to C"}, {"assignment": "O–H stretch of hydrogen-bonded OH on two Al", "at": "O121", "modes": 1, "harmonic_per_cm": {"r²SCAN+rVV10": 3156, "rev-vdW-DF2": 3024}, "with_anharmonicity_per_cm": 2857, "harmonic_with_D_per_cm": 2305, "bond_Å": {"r²SCAN+rVV10": 0.99, "rev-vdW-DF2": 1.003, "PBEsol": 1.012}, "force_constant_eV_per_Å2": 34.6, "hydrogen_bond": "1.68 Å from H to N"}, {"assignment": "antisymmetric C–H stretch of CH₃ on N", "at": "C163 C165", "modes": 2, "harmonic_per_cm": {"r²SCAN+rVV10": 3108, "rev-vdW-DF2": 3026, "PBEsol": 3031}, "range_per_cm": [3093, 3111], "with_anharmonicity_per_cm": 2975, "harmonic_with_D_per_cm": 2298, "normal_intensity_km_per_mol": {"r²SCAN+rVV10": 0.7, "rev-vdW-DF2": 6.5, "PBEsol": 0.4}, "in_plane_intensity_km_per_mol": {"PBEsol": 13}, "bond_Å": {"r²SCAN+rVV10": 1.092, "rev-vdW-DF2": 1.1, "PBEsol": 1.102}, "force_constant_eV_per_Å2": 30.1}, {"assignment": "antisymmetric C–H stretch of CH₃ on Si", "at": "C155 C159", "modes": 4, "harmonic_per_cm": {"r²SCAN+rVV10": 3083, "rev-vdW-DF2": 3000, "PBEsol": 3027}, "range_per_cm": [3071, 3110], "with_anharmonicity_per_cm": 2955, "harmonic_with_D_per_cm": 2280, "normal_intensity_km_per_mol": {"r²SCAN+rVV10": 11, "rev-vdW-DF2": 5.2, "PBEsol": 18}, "in_plane_intensity_km_per_mol": {"PBEsol": 27}, "bond_Å": {"r²SCAN+rVV10": 1.095, "rev-vdW-DF2": 1.103, "PBEsol": 1.104}, "force_constant_eV_per_Å2": 30.0}, {"assignment": "symmetric C–H stretch of CH₃ on Si", "at": "C155 C159", "modes": 2, "harmonic_per_cm": {"r²SCAN+rVV10": 3001, "rev-vdW-DF2": 2927, "PBEsol": 2941}, "range_per_cm": [2997, 3004], "with_anharmonicity_per_cm": 2873, "harmonic_with_D_per_cm": 2156, "normal_intensity_km_per_mol": {"r²SCAN+rVV10": 6.1, "rev-vdW-DF2": 4.5, "PBEsol": 0.1}, "in_plane_intensity_km_per_mol": {"PBEsol": 11}, "bond_Å": {"r²SCAN+rVV10": 1.095, "rev-vdW-DF2": 1.103, "PBEsol": 1.104}, "force_constant_eV_per_Å2": 29.9}, {"assignment": "antisymmetric C–H stretch of CH₃ on N", "at": "C163 C165", "modes": 2, "harmonic_per_cm": {"r²SCAN+rVV10": 2987, "rev-vdW-DF2": 2905, "PBEsol": 2934}, "range_per_cm": [2985, 2996], "with_anharmonicity_per_cm": 2852, "harmonic_with_D_per_cm": 2211, "bond_Å": {"r²SCAN+rVV10": 1.1, "rev-vdW-DF2": 1.109, "PBEsol": 1.109}, "force_constant_eV_per_Å2": 27.8}, {"assignment": "symmetric C–H stretch of CH₃ on N", "at": "C163 C165", "modes": 2, "harmonic_per_cm": {"r²SCAN+rVV10": 2940, "rev-vdW-DF2": 2860, "PBEsol": 2869}, "range_per_cm": [2935, 2942], "with_anharmonicity_per_cm": 2804, "harmonic_with_D_per_cm": 2115, "in_plane_intensity_km_per_mol": {"PBEsol": 94}, "bond_Å": {"r²SCAN+rVV10": 1.101, "rev-vdW-DF2": 1.11, "PBEsol": 1.111}, "force_constant_eV_per_Å2": 27.5}, {"assignment": "antisymmetric deformation of CH₃ on N", "at": "C163 C165", "share_percent": 70, "mixed_with": "antisymmetric deformation of CH₃ on Si (23%)", "modes": 4, "harmonic_per_cm": {"r²SCAN+rVV10": 1492, "rev-vdW-DF2": 1449, "PBEsol": 1426}, "range_per_cm": [1472, 1509], "by_field_per_cm": {"normal": 1500, "in_plane": 1489}, "harmonic_with_D_per_cm": 1073, "normal_intensity_km_per_mol": {"r²SCAN+rVV10": 13, "rev-vdW-DF2": 12, "PBEsol": 15}, "in_plane_intensity_km_per_mol": {"PBEsol": 40}}, {"assignment": "antisymmetric deformation of CH₃ on Si", "at": "C155 C159", "share_percent": 74, "mixed_with": "antisymmetric deformation of CH₃ on N (21%)", "modes": 4, "harmonic_per_cm": {"r²SCAN+rVV10": 1470, "rev-vdW-DF2": 1428, "PBEsol": 1402}, "range_per_cm": [1444, 1476], "harmonic_with_D_per_cm": 1060, "normal_intensity_km_per_mol": {"r²SCAN+rVV10": 0.2, "rev-vdW-DF2": 0.1, "PBEsol": 0.1}, "in_plane_intensity_km_per_mol": {"PBEsol": 13}}, {"assignment": "umbrella of CH₃ on N", "at": "C163 C165", "modes": 2, "harmonic_per_cm": {"r²SCAN+rVV10": 1433, "rev-vdW-DF2": 1395, "PBEsol": 1370}, "range_per_cm": [1425, 1452], "harmonic_with_D_per_cm": 1080, "normal_intensity_km_per_mol": {"r²SCAN+rVV10": 0.3, "rev-vdW-DF2": 0.4, "PBEsol": 0.3}, "in_plane_intensity_km_per_mol": {"PBEsol": 3.6}}, {"assignment": "rock of CH₃ on N", "at": "C163 C165", "share_percent": 61, "mixed_with": "antisymmetric deformation of CH₃ on N (18%)", "modes": 1, "harmonic_per_cm": {"r²SCAN+rVV10": 1292, "rev-vdW-DF2": 1253, "PBEsol": 1243}, "harmonic_with_D_per_cm": 1194, "normal_intensity_km_per_mol": {"r²SCAN+rVV10": 4.5, "rev-vdW-DF2": 4.4, "PBEsol": 5.1}, "in_plane_intensity_km_per_mol": {"PBEsol": 47}}, {"assignment": "umbrella of CH₃ on Si", "at": "C155 C159", "modes": 2, "harmonic_per_cm": {"r²SCAN+rVV10": 1247, "rev-vdW-DF2": 1218, "PBEsol": 1187}, "range_per_cm": [1242, 1254], "harmonic_with_D_per_cm": 995, "normal_intensity_km_per_mol": {"r²SCAN+rVV10": 19, "rev-vdW-DF2": 17, "PBEsol": 19}, "in_plane_intensity_km_per_mol": {"PBEsol": 44}}, {"assignment": "antisymmetric N–C stretch of CH₃ on N", "at": "C163 C165", "share_percent": 45, "mixed_with": "bend of OH on two Al (18%); rock of CH₃ on N (17%)", "modes": 1, "harmonic_per_cm": {"r²SCAN+rVV10": 1199, "rev-vdW-DF2": 1174, "PBEsol": 1199}, "normal_intensity_km_per_mol": {"r²SCAN+rVV10": 0.1, "rev-vdW-DF2": 0.2, "PBEsol": 1.0}, "in_plane_intensity_km_per_mol": {"PBEsol": 180}, "bond_Å": {"r²SCAN+rVV10": 1.456, "rev-vdW-DF2": 1.461, "PBEsol": 1.453}, "force_constant_eV_per_Å2": 20.2}, {"assignment": "rock of CH₃ on N", "at": "C163 C165", "share_percent": 53, "mixed_with": "bend of OH on two Al (24%)", "modes": 2, "harmonic_per_cm": {"r²SCAN+rVV10": 1173, "rev-vdW-DF2": 1146, "PBEsol": 1154}, "range_per_cm": [1156, 1179], "harmonic_with_D_per_cm": 908, "normal_intensity_km_per_mol": {"r²SCAN+rVV10": 2.6, "rev-vdW-DF2": 2.9, "PBEsol": 2.0}, "in_plane_intensity_km_per_mol": {"PBEsol": 40}}, {"assignment": "rock of CH₃ on N", "at": "C163 C165", "share_percent": 75, "modes": 2, "harmonic_per_cm": {"r²SCAN+rVV10": 1091, "rev-vdW-DF2": 1062, "PBEsol": 1054}, "range_per_cm": [1084, 1113], "harmonic_with_D_per_cm": 839, "normal_intensity_km_per_mol": {"r²SCAN+rVV10": 0.0, "rev-vdW-DF2": 0.0, "PBEsol": 0.0}, "in_plane_intensity_km_per_mol": {"PBEsol": 17}}, {"assignment": "bend of OH on two Al", "at": "O121", "share_percent": 46, "mixed_with": "symmetric N–C stretch of CH₃ on N (26%); rock of CH₃ on N (16%)", "modes": 1, "harmonic_per_cm": {"r²SCAN+rVV10": 1011, "rev-vdW-DF2": 1001, "PBEsol": 1024}}, {"assignment": "symmetric N–C stretch of CH₃ on N", "at": "C163 C165", "share_percent": 41, "mixed_with": "bend of OH on two Al (36%); rock of CH₃ on N (15%)", "modes": 1, "harmonic_per_cm": {"r²SCAN+rVV10": 981, "rev-vdW-DF2": 958, "PBEsol": 973}, "normal_intensity_km_per_mol": {"r²SCAN+rVV10": 16, "rev-vdW-DF2": 22, "PBEsol": 25}, "in_plane_intensity_km_per_mol": {"PBEsol": 38}, "bond_Å": {"r²SCAN+rVV10": 1.456, "rev-vdW-DF2": 1.461, "PBEsol": 1.453}, "force_constant_eV_per_Å2": 20.2}, {"assignment": "Si–O stretch of O on two Al and Si", "at": "O114", "share_percent": 71, "modes": 1, "harmonic_per_cm": {"r²SCAN+rVV10": 920, "rev-vdW-DF2": 887, "PBEsol": 896}, "harmonic_with_D_per_cm": 906, "bond_Å": {"r²SCAN+rVV10": 1.643, "rev-vdW-DF2": 1.657, "PBEsol": 1.652}, "force_constant_eV_per_Å2": 23.2}, {"assignment": "bend of OH on two Al", "at": "O122 O124", "share_percent": 57, "mixed_with": "rock of CH₃ on Si (29%)", "modes": 2, "harmonic_per_cm": {"r²SCAN+rVV10": 852, "rev-vdW-DF2": 831, "PBEsol": 814}, "range_per_cm": [844, 856], "by_field_per_cm": {"normal": 856, "in_plane": 851}}, {"assignment": "rock of CH₃ on Si", "at": "C155 C159", "share_percent": 59, "mixed_with": "bend of OH on two Al (14%)", "modes": 4, "harmonic_per_cm": {"r²SCAN+rVV10": 805, "rev-vdW-DF2": 785, "PBEsol": 771}, "range_per_cm": [743, 833]}, {"assignment": "symmetric Si–C stretch of CH₃ on Si", "at": "C155 C159", "share_percent": 58, "modes": 1, "harmonic_per_cm": {"r²SCAN+rVV10": 682, "rev-vdW-DF2": 663, "PBEsol": 666}, "bond_Å": {"r²SCAN+rVV10": 1.873, "rev-vdW-DF2": 1.884, "PBEsol": 1.877}, "force_constant_eV_per_Å2": 14.3}, {"assignment": "Al–O stretch of OH on two Al", "at": "O124", "share_percent": 38, "mixed_with": "antisymmetric Si–C stretch of CH₃ on Si (25%)", "modes": 2, "harmonic_per_cm": {"r²SCAN+rVV10": 663, "rev-vdW-DF2": 648, "PBEsol": 642}, "range_per_cm": [661, 666], "bond_Å": {"r²SCAN+rVV10": 1.812, "rev-vdW-DF2": 1.823, "PBEsol": 1.822}, "force_constant_eV_per_Å2": 11.1}, {"assignment": "Si–N stretch of N on two C and Si", "at": "N164", "share_percent": 28, "coupling_percent": 5, "modes": 1, "harmonic_per_cm": {"r²SCAN+rVV10": 618, "rev-vdW-DF2": 598, "PBEsol": 601}, "in_plane_intensity_km_per_mol": {"PBEsol": 0.5}, "bond_Å": {"r²SCAN+rVV10": 1.76, "rev-vdW-DF2": 1.776, "PBEsol": 1.774}, "force_constant_eV_per_Å2": 16.1}], "strongest_left_out_for_their_coupling": ["Al–O stretch of OH on two Al", "bend of OH on two Al", "skeletal bend at Al on six O", "antisymmetric Al–O stretch of OH on two Al", "skeletal bend at Si on two C, N and O", "torsion of CH₃ on Si"], "agreement": "rev-vdW-DF2's wavenumbers lie a mean 2.7% below r²SCAN+rVV10's, and it agrees on the order of 51 of 52 pairs of bands 20 to 200 cm⁻¹ apart. PBEsol's wavenumbers lie a mean 2.8% below r²SCAN+rVV10's, and it agrees on the order of 47 of 48 pairs of bands 20 to 200 cm⁻¹ apart."}, "after_the_step": {"moving_atoms": "Al₃SiC₂H₈O₄", "modes_given": "25 of 54", "bands": [{"assignment": "O–H stretch of OH on two Al", "at": "O122 O124", "modes": 2, "harmonic_per_cm": {"r²SCAN+rVV10": 3859, "rev-vdW-DF2": 3727, "PBEsol": 3757}, "range_per_cm": [3852, 3868], "with_anharmonicity_per_cm": 3672, "harmonic_with_D_per_cm": 2810, "bond_Å": {"r²SCAN+rVV10": 0.957, "rev-vdW-DF2": 0.968, "PBEsol": 0.968}, "force_constant_eV_per_Å2": 51.0}, {"assignment": "antisymmetric C–H stretch of CH₃ on Si", "at": "C155 C159", "modes": 2, "harmonic_per_cm": {"r²SCAN+rVV10": 3131, "rev-vdW-DF2": 3050, "PBEsol": 3072}, "range_per_cm": [3118, 3140], "with_anharmonicity_per_cm": 3004, "harmonic_with_D_per_cm": 2314, "normal_intensity_km_per_mol": {"r²SCAN+rVV10": 5.5, "rev-vdW-DF2": 4.9, "PBEsol": 2.7}, "in_plane_intensity_km_per_mol": {"PBEsol": 43}, "bond_Å": {"r²SCAN+rVV10": 1.09, "rev-vdW-DF2": 1.098, "PBEsol": 1.099}, "force_constant_eV_per_Å2": 30.8}, {"assignment": "antisymmetric C–H stretch of CH₃ on Si", "at": "C155 C159", "modes": 2, "harmonic_per_cm": {"r²SCAN+rVV10": 3073, "rev-vdW-DF2": 2992, "PBEsol": 3023}, "range_per_cm": [3066, 3079], "by_field_per_cm": {"normal": 3078, "in_plane": 3072}, "with_anharmonicity_per_cm": 2946, "harmonic_with_D_per_cm": 2272, "normal_intensity_km_per_mol": {"r²SCAN+rVV10": 11, "rev-vdW-DF2": 11, "PBEsol": 7.0}, "in_plane_intensity_km_per_mol": {"PBEsol": 30}, "bond_Å": {"r²SCAN+rVV10": 1.096, "rev-vdW-DF2": 1.104, "PBEsol": 1.105}, "force_constant_eV_per_Å2": 29.6}, {"assignment": "symmetric C–H stretch of CH₃ on Si", "at": "C155 C159", "modes": 2, "harmonic_per_cm": {"r²SCAN+rVV10": 3006, "rev-vdW-DF2": 2932, "PBEsol": 2950}, "range_per_cm": [3001, 3008], "with_anharmonicity_per_cm": 2879, "harmonic_with_D_per_cm": 2161, "normal_intensity_km_per_mol": {"r²SCAN+rVV10": 18, "rev-vdW-DF2": 16, "PBEsol": 14}, "in_plane_intensity_km_per_mol": {"PBEsol": 1.6}, "bond_Å": {"r²SCAN+rVV10": 1.095, "rev-vdW-DF2": 1.103, "PBEsol": 1.104}, "force_constant_eV_per_Å2": 29.7}, {"assignment": "antisymmetric deformation of CH₃ on Si", "at": "C155 C159", "modes": 4, "harmonic_per_cm": {"r²SCAN+rVV10": 1439, "rev-vdW-DF2": 1397, "PBEsol": 1372}, "range_per_cm": [1437, 1446], "harmonic_with_D_per_cm": 1039, "normal_intensity_km_per_mol": {"r²SCAN+rVV10": 2.6, "rev-vdW-DF2": 2.6, "PBEsol": 2.9}, "in_plane_intensity_km_per_mol": {"PBEsol": 4.9}}, {"assignment": "umbrella of CH₃ on Si", "at": "C155 C159", "modes": 2, "harmonic_per_cm": {"r²SCAN+rVV10": 1262, "rev-vdW-DF2": 1230, "PBEsol": 1200}, "range_per_cm": [1259, 1265], "by_field_per_cm": {"normal": 1265, "in_plane": 1259}, "harmonic_with_D_per_cm": 1004, "normal_intensity_km_per_mol": {"r²SCAN+rVV10": 34, "rev-vdW-DF2": 30, "PBEsol": 39}, "in_plane_intensity_km_per_mol": {"PBEsol": 43}}, {"assignment": "Si–O stretch of O on two Al and Si", "at": "O114", "share_percent": 59, "modes": 1, "harmonic_per_cm": {"r²SCAN+rVV10": 990, "rev-vdW-DF2": 953, "PBEsol": 958}, "harmonic_with_D_per_cm": 968, "bond_Å": {"r²SCAN+rVV10": 1.648, "rev-vdW-DF2": 1.663, "PBEsol": 1.66}, "force_constant_eV_per_Å2": 22.4}, {"assignment": "antisymmetric Si–O stretch of O on two Al and Si", "at": "O121", "share_percent": 53, "mixed_with": "rock of CH₃ on Si (21%)", "modes": 1, "harmonic_per_cm": {"r²SCAN+rVV10": 893, "rev-vdW-DF2": 863, "PBEsol": 863}, "harmonic_with_D_per_cm": 873, "bond_Å": {"r²SCAN+rVV10": 1.663, "rev-vdW-DF2": 1.679, "PBEsol": 1.675}, "force_constant_eV_per_Å2": 20.5}, {"assignment": "rock of CH₃ on Si", "at": "C155 C159", "share_percent": 65, "modes": 1, "harmonic_per_cm": {"r²SCAN+rVV10": 860, "rev-vdW-DF2": 836, "PBEsol": 821}, "normal_intensity_km_per_mol": {"r²SCAN+rVV10": 0.0, "rev-vdW-DF2": 1.1, "PBEsol": 0.6}}, {"assignment": "bend of OH on two Al", "at": "O122 O124", "share_percent": 63, "coupling_percent": 5, "modes": 2, "harmonic_per_cm": {"r²SCAN+rVV10": 804, "rev-vdW-DF2": 782, "PBEsol": 769}, "range_per_cm": [800, 820]}, {"assignment": "rock of CH₃ on Si", "at": "C155 C159", "share_percent": 51, "mixed_with": "bend of OH on two Al (19%)", "modes": 2, "harmonic_per_cm": {"r²SCAN+rVV10": 803, "rev-vdW-DF2": 782, "PBEsol": 767}, "range_per_cm": [787, 808], "by_field_per_cm": {"normal": 789, "in_plane": 803}}, {"assignment": "symmetric Si–C stretch of CH₃ on Si", "at": "C155 C159", "share_percent": 57, "modes": 1, "harmonic_per_cm": {"r²SCAN+rVV10": 709, "rev-vdW-DF2": 688, "PBEsol": 691}, "harmonic_with_D_per_cm": 633, "normal_intensity_km_per_mol": {"r²SCAN+rVV10": 0.4, "rev-vdW-DF2": 0.0, "PBEsol": 0.0}, "bond_Å": {"r²SCAN+rVV10": 1.878, "rev-vdW-DF2": 1.89, "PBEsol": 1.882}, "force_constant_eV_per_Å2": 14.2}, {"assignment": "rock of CH₃ on Si", "at": "C155 C159", "modes": 1, "harmonic_per_cm": {"r²SCAN+rVV10": 699, "rev-vdW-DF2": 684, "PBEsol": 672}, "normal_intensity_km_per_mol": {"r²SCAN+rVV10": 0.1, "rev-vdW-DF2": 0.3, "PBEsol": 0.0}}, {"assignment": "antisymmetric Si–C stretch of CH₃ on Si", "at": "C155 C159", "share_percent": 68, "modes": 1, "harmonic_per_cm": {"r²SCAN+rVV10": 688, "rev-vdW-DF2": 667, "PBEsol": 665}, "harmonic_with_D_per_cm": 580, "normal_intensity_km_per_mol": {"r²SCAN+rVV10": 0.0, "rev-vdW-DF2": 0.0, "PBEsol": 0.0}, "bond_Å": {"r²SCAN+rVV10": 1.878, "rev-vdW-DF2": 1.891, "PBEsol": 1.883}, "force_constant_eV_per_Å2": 14.1}, {"assignment": "Al–O stretch of OH on two Al", "at": "O124", "share_percent": 79, "coupling_percent": 8, "modes": 1, "harmonic_per_cm": {"r²SCAN+rVV10": 664, "rev-vdW-DF2": 647, "PBEsol": 643}, "bond_Å": {"r²SCAN+rVV10": 1.814, "rev-vdW-DF2": 1.825, "PBEsol": 1.824}, "force_constant_eV_per_Å2": 11.2}], "strongest_left_out_for_their_coupling": ["bend of OH on two Al", "Al–O stretch of OH on two Al", "skeletal bend at Al on six O and Si", "Al–O stretch of O on two Al and Si", "skeletal bend at Si on Al, two C and two O", "symmetric Si–C stretch of CH₃ on Si"], "agreement": "rev-vdW-DF2's wavenumbers lie a mean 2.8% below r²SCAN+rVV10's, and it agrees on the order of 31 of 31 pairs of bands 20 to 200 cm⁻¹ apart. PBEsol's wavenumbers lie a mean 3.4% below r²SCAN+rVV10's, and it agrees on the order of 31 of 31 pairs of bands 20 to 200 cm⁻¹ apart."}, "difference_spectrum": {"about": "r²SCAN+rVV10's harmonic spectrum of the moving groups alone, after the step less before, for a field along the normal, with Gaussian lines 20 cm⁻¹ wide at half height. These are its largest peaks above 1050 cm⁻¹ that come from the bands given, each as the km/mol of one line of the same height. A band that only shifts makes a loss beside a gain, though one of the two can be too low or too weak to be listed. Gases aren't included. Nor are any groups that were held, whose intensities can change by as much or more, as an adsorbate screens or turns them.", "peaks": [{"per_cm": 3894, "mostly": "O–H stretch of weakly hydrogen-bonded OH on two Al"}, {"per_cm": 3872, "mostly": "O–H stretch of OH on two Al"}, {"per_cm": 3855, "mostly": "O–H stretch of weakly hydrogen-bonded OH on two Al"}, {"per_cm": 3156, "mostly": "O–H stretch of hydrogen-bonded OH on two Al"}, {"per_cm": 3009, "gain": 11, "mostly": "symmetric C–H stretch of CH₃ on Si"}, {"per_cm": 2986, "mostly": "antisymmetric C–H stretch of CH₃ on N"}, {"per_cm": 2941, "loss": 150, "mostly": "symmetric C–H stretch of CH₃ on N"}, {"per_cm": 1504, "loss": 7.4, "mostly": "antisymmetric deformation of CH₃ on N"}, {"per_cm": 1438, "gain": 2.4, "mostly": "antisymmetric deformation of CH₃ on Si"}, {"per_cm": 1293, "loss": 4.3, "mostly": "rock of CH₃ on N"}, {"per_cm": 1267, "gain": 29, "mostly": "umbrella of CH₃ on Si"}, {"per_cm": 1246, "mostly": "umbrella of CH₃ on Si"}], "held_groups": "By PBEsol's forces in fields of ±0.1 V/Å, and with each bond as a local mode, the held bonds' stretches' summed normal intensity goes from 63 to 79 km/mol for 17 O–H."}, "run_times": ["r²SCAN+rVV10 relaxation in VASP, after a rough warm-up in PBEsol, 2 runs (161 to 171 atoms): 745 to 1,264 s each on 32 vCPUs (AMD EPYC).", "r²SCAN+rVV10 force constants and dipole derivatives by finite differences in VASP, after a rough warm-up in PBEsol, 18 runs (161 to 171 atoms): 1,641 to 10,213 s each on 32 vCPUs (AMD EPYC, Intel Xeon).", "rev-vdW-DF2 relaxation in VASP, after a rough warm-up in PBEsol, 2 runs (161 to 171 atoms): 1,329 to 2,191 s each on 16 vCPUs (AMD EPYC, Intel Xeon).", "rev-vdW-DF2 force constants and dipole derivatives by finite differences in VASP, after a rough warm-up in PBEsol, 13 runs (161 to 171 atoms): 837 to 5,926 s each on 16 vCPUs (AMD EPYC).", "PBEsol relaxation in VASP, after a rough warm-up in PBEsol, 2 runs (161 to 171 atoms): 772 to 811 s each on 16 vCPUs (AMD EPYC).", "PBEsol force constants and dipole derivatives by finite differences in VASP, after a rough warm-up in PBEsol, 13 runs (161 to 171 atoms): 757 to 4,565 s each on 16 vCPUs (AMD EPYC, Intel Xeon).", "PBEsol Born charges by perturbation theory in VASP, after a rough warm-up in PBEsol, 2 runs (161 to 171 atoms): 4,332 to 4,337 s each on 16 vCPUs (AMD EPYC, Intel Xeon).", "PBEsol forces in two fields along the normal in VASP, after a rough warm-up in PBEsol, 2 runs (161 to 171 atoms): 476 to 548 s each on 16 vCPUs (AMD EPYC)."]}